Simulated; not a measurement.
{"formula": "Fe5Rh2Pd2", "space_group": "C2/m", "property": "plasma frequency and Fermi velocity", "method": {"name": "r²SCAN", "program": "The DFT code and BoltzTraP2 26.3.1", "known_error": "In our tests on 28 metals, its plasma frequencies missed the measured ones by 13% in the median and were mostly too high, most of all in the magnets Fe and FeSn, at 1.7 and 2.6 times the measured."}, "notes": ["BoltzTraP2 interpolated the bands from 3700 irreducible k-points. The sums over the Fermi surface are at 300 K, without spin–orbit coupling. The plasma frequency is Drude's, unscreened. All electrons are taken to have one mean free path λ, which isn't calculated. Correlations that make electrons heavier are left out.", "These are the figures of the magnetic order that is given, and can change much with that order.", "The remaining notes are on the crystal's structure and ground state.", "r²SCAN puts the magnetic metals Cr, Fe and Co too low in energy beside many of their compounds, so one that has been made can seem unstable, most of all where that element is among its competing phases.", "r²SCAN can give a metal moments that are too large, or that the real one lacks, and can choose the wrong order."], "caution": "The crystal's structure or ground state is in some doubt; see the notes after the results.", "values": {"plasma_frequency_eV": 5.49, "rms_fermi_velocity_1e5_m_per_s": 4.65, "resistivity_times_mean_free_path_1e-16_ohm_m2": 9.87, "lowest_plasma_frequency_eV": 5.11, "highest_plasma_frequency_eV": 6.08, "resistivity_times_mean_free_path_along_best_axis_1e-16_ohm_m2": 7.48, "resistivity_times_mean_free_path_along_worst_axis_1e-16_ohm_m2": 13.2, "spin_polarisation_of_current_percent": 55}, "structure": {"cell": {"a": 22.688, "b": 4.056, "c": 2.647, "beta": 98.5}, "sites": [["Fe", "2a", 0, 0, 0], ["Fe", "4i", 0.222, 0, 1.1242], ["Fe", "4i", 0.4482, 0, 0.6082], ["Rh", "4i", 0.3273, 0, 0.5781], ["Pd", "4i", 0.1069, 0, 0.8351]], "relaxed_in": "r²SCAN", "starting_structure": "a calculated one from the Alexandria database"}, "ground_state": {"method": "r²SCAN", "program": "dft", "energy_above_hull_meV_per_atom": 136, "magnetic_order": "ferromagnetic"}, "notes_on_the_results": {"notes": ["The plasma frequency is 6.08 eV at 4° from c, 5.23 along b and 5.11 at 4° from the normal to the bc plane, with a root mean square of 5.49.", "The resistivity times λ is 7.48 × 10⁻¹⁶ Ω m² at 3° from the normal to the ab plane, 10.6 along b and 13.2 at 3° from a, with a harmonic mean of 9.87.", "The mean plasma frequency is 4.84 eV for the majority spin and 2.60 eV for the minority spin, which add in squares. In these sums the two spins have 0.14 and 0.58 states per eV and atom, with root-mean-square velocities of 9.25 and 2.45 × 10⁵ m/s. With one relaxation time, the current's spin polarisation is 55%, in favour of the majority spin.", "The remaining notes are on the crystal's structure and ground state.", "The ground state leaves out spin–orbit coupling, which is strong on Rh, and can change or remove the moments, and with them the order and any gap."]}, "run_times": {"this_property": ["r²SCAN single point with band energies, 20 runs (9 atoms, 800 k-points, spin-polarised): from 19 s (bands at 307 k-points) to 53 s (bands at 237 k-points) on 16 vCPUs, summing to 11 min.", "BoltzTraP2, band interpolation and Boltzmann transport, 3 runs (9 atoms, 23 bands): from 49 s (473 irreducible k-points) to 58 s (1,225 irreducible k-points) on 4 vCPUs (AMD EPYC), summing to 2.6 min.", "BoltzTraP2, band interpolation and Boltzmann transport (9 atoms, 23 bands, 3,700 irreducible k-points): 74 s on 32 vCPUs (AMD EPYC).", "Together these used 3.8 vCPU-hours."]}}